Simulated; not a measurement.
{"formula": "SrRhCu2", "space_group": "R3m", "property": "electric field gradients and quadrupole couplings", "method": {"name": "r²SCAN", "program": "dft", "known_error": "In our tests on 74 crystals, 83 quadrupole couplings of various elements lay typically 10% from the measured ones, and within 25% four times in five, though small ones can be far off."}, "notes": ["The gradients are for atoms at rest. Vzz is the tensor's principal value of largest size. A coupling is the size of eQVzz/h, for the isotope's tabulated quadrupole moment Q (Stone, IAEA, INDC(NDS)-0833, 2021). A site's number counts its element's sites in the structure's order."], "caution": "Some of these results are doubtful; see the notes after them.", "values": {"sites": {"Sr": {"Vzz_1e21_V_per_m2": -8.69, "asymmetry": 0.0, "isotope": "87Sr", "quadrupole_coupling_size_MHz": 64.1, "highest_NQR_line_MHz": 10.7}, "Rh": {"Vzz_1e21_V_per_m2": 5.18, "asymmetry": 0.0}, "Cu1": {"Vzz_1e21_V_per_m2": 3.0, "asymmetry": 0.0, "Vzz_axis": "along c", "isotope": "63Cu", "quadrupole_coupling_size_MHz": 15.9, "highest_NQR_line_MHz": 7.97}, "Cu2": {"Vzz_1e21_V_per_m2": 6.81, "asymmetry": 0.0, "Vzz_axis": "along c", "isotope": "63Cu", "quadrupole_coupling_size_MHz": 36.2, "highest_NQR_line_MHz": 18.1}}}, "structure": {"cell": {"a": 4.26, "c": 15.482}, "sites": [["Sr", "3a", 0, 0, 0], ["Rh", "3a", 0, 0, 0.1876], ["Cu", "3a", 0, 0, 0.504], ["Cu", "3a", 0, 0, 0.814]], "relaxed_in": "r²SCAN", "starting_structure": "a calculated one from the Alexandria database"}, "ground_state": {"method": "r²SCAN", "program": "dft", "energy_above_hull_meV_per_atom": 44, "magnetic_order": "none"}, "notes_on_the_results": {"notes": ["By Löwdin's projections, Cu1's d orbitals hold 9.72 electrons, and dxy + dx²−y² − (dxz + dyz)/2 − dz² is −0.09, with z along the axis of Vzz; Cu2's d orbitals hold 9.75 electrons, and dxy + dx²−y² − (dxz + dyz)/2 − dz² is −0.04, with z along the axis of Vzz. These counts move charge from anions to cations, so they compare only between sites with like neighbours, and to about 0.03 electron. A positive imbalance makes Vzz more positive, but uneven p orbitals, which aren't counted, often outweigh it.", "At Sr and Rh, a coarser mesh of k-points may change the gradient by up to a quarter, or by 0.04 × 10²¹ V/m² where it is small."]}, "run_times": {"this_property": ["r²SCAN single point with electric field gradients (4 atoms, 16,000 k-points): 35 s on 16 vCPUs (AMD EPYC).", "r²SCAN single point with electric field gradients (4 atoms, 5,400 k-points): 50 s on 4 vCPUs (AMD EPYC).", "r²SCAN single point (4 atoms, 2,560 k-points): 34 s on 4 vCPUs (AMD EPYC).", "Together these used 15 vCPU-minutes."]}}